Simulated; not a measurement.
{"formula": "Sr2YBiO6", "space_group": "P2_1/c", "property": "electric field gradients and quadrupole couplings", "method": {"name": "r²SCAN", "program": "dft", "known_error": "In our tests on 74 crystals, 83 quadrupole couplings of various elements lay typically 10% from the measured ones, and within 25% four times in five, though small ones can be far off."}, "notes": ["The gradients are for atoms at rest. Vzz is the tensor's principal value of largest size. A coupling is the size of eQVzz/h, for the isotope's tabulated quadrupole moment Q (Stone, IAEA, INDC(NDS)-0833, 2021, and for Bi arXiv:2503.19488). A site's number counts its element's sites in the structure's order. The gradients are calculated with harder PAW data than usual, which can change the gradients at elements other than Bi by about a tenth.", "Spin–orbit coupling is left out, which can move the gradients at and beside Bi. In our tests it moved some heavy elements' by next to nothing, and Bi's in Bi₂Se₃ by over half.", "The remaining notes are on the crystal's structure and ground state.", "The gap in r²SCAN is typically 20 to 30% too narrow, by our tests."], "caution": "Some of these results are doubtful; see the notes after them.", "values": {"sites": {"Sr": {"Vzz_1e21_V_per_m2": -5.11, "asymmetry": 0.07, "isotope": "87Sr", "quadrupole_coupling_size_MHz": 37.7, "highest_NQR_line_MHz": 6.27}, "Y": {"Vzz_1e21_V_per_m2": 1.33, "asymmetry": 0.57}, "Bi": {"Vzz_1e21_V_per_m2": 3.4, "asymmetry": 0.81, "Vzz_axis": "at 49° to its shortest bond (to O)", "isotope": "209Bi", "quadrupole_coupling_size_MHz": 34.7, "highest_NQR_line_MHz": 5.47}, "O1": {"Vzz_1e21_V_per_m2": 8.65, "asymmetry": 0.08, "isotope": "17O", "quadrupole_coupling_size_MHz": 5.36, "highest_NQR_line_MHz": 1.6}, "O2": {"Vzz_1e21_V_per_m2": 8.47, "asymmetry": 0.21, "isotope": "17O", "quadrupole_coupling_size_MHz": 5.25, "highest_NQR_line_MHz": 1.56}, "O3": {"Vzz_1e21_V_per_m2": 8.44, "asymmetry": 0.22, "isotope": "17O", "quadrupole_coupling_size_MHz": 5.22, "highest_NQR_line_MHz": 1.55}}}, "structure": {"cell": {"a": 5.891, "b": 6.006, "c": 10.24, "beta": 124.98}, "sites": [["Sr", "4e", 0.2609, 0.0429, 0.75], ["Y", "2a", 0, 0, 0], ["Bi", "2d", 0.5, 0, 0.5], ["O", "4e", 0.1676, 0.0312, 0.2585], ["O", "4e", 0.2616, 0.7001, 0.047], ["O", "4e", 0.353, 0.2151, 0.0497]], "relaxed_in": "r²SCAN", "starting_structure": "a calculated one from the Alexandria database"}, "ground_state": {"method": "r²SCAN", "program": "dft", "energy_above_hull_meV_per_atom": 0, "magnetic_order": "none"}, "notes_on_the_results": {"notes": ["By Löwdin's projections, Bi's p orbital along the axis of Vzz holds 0.56 electrons, and the two across it 0.57 each on average. These counts move charge from anions to cations, so they compare only between sites with like neighbours, and to about 0.03 electron. In our tests an imbalance of under 0.2 electron followed the gradient poorly.", "Where the asymmetry is near 1, Vzz's sign and axis say little.", "The remaining notes are on the crystal's structure and ground state.", "Learned potentials relaxed some other structures of this formula and put them higher, and DFT didn't calculate them, so one may still be lower."]}, "run_times": {"this_property": ["r²SCAN single point with electric field gradients (20 atoms, 140 k-points, 800 eV cutoff): 18 s on 16 vCPUs (AMD EPYC).", "r²SCAN single point (20 atoms, 140 k-points): 14 s on 16 vCPUs (AMD EPYC).", "Together these used 8.5 vCPU-minutes."]}}